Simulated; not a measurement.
{"formula": "AgInTeSe", "space_group": "I2_12_12_1", "property": "phonon spectrum", "method": {"name": "harmonic phonons by finite displacements in r²SCAN+rVV10", "program": "The DFT code for the forces and phonopy 4.13 for the interpolation, with our own scripts for the force constants and sums", "known_error": "In our tests of r²SCAN on insulators without moments, the highest optical frequency at Γ, without any longitudinal shift, was typically 1.3% from the measured one (91 crystals) and the entropy at 298 K 1.2% (62), with nine in ten within about 6 and 4%, but one soft polar mode was 30% too low."}, "notes": ["The force constants are from frozen waves at 5 distinct wavevectors, on a superlattice that is at least 12 Å across.", "The LO–TO splitting is from Born charges and ε∞ found by perturbation theory with r²SCAN.", "The optical frequencies at Γ are without the shift of the longitudinal modes.", "The sums over the modes are given whether or not the crystal survives to each temperature, and leave out anharmonicity and thermal expansion.", "An instability between the calculated wavevectors could be missed, as could a weak one to a uniform strain.", "The Debye temperature is that of a Debye spectrum with the same mean frequency, and can lie far from the usual one, which rests on the sound waves.", "The dispersion's lines are in the reciprocal axes of the conventional cell, and run from Γ up to the wave that doubles the primitive cell. A point with * is interpolated, which is least sure for the lowest branches, and can make a real mode imaginary. At ζ = 0 the longitudinal modes have their shift for that direction.", "Wavevectors q are in the reciprocal axes of the conventional cell.", "The values leave out spin–orbit coupling.", "The remaining notes are on the crystal's structure and ground state.", "r²SCAN+rVV10 puts Cu's and Ag's filled d levels too high, so such a compound's gap is typically 0.6 to 1.1 eV too narrow, and can close.", "With spin–orbit coupling a gap in r²SCAN+rVV10 is usually too narrow, so it needn't be nearer the real one than the gap without."], "values": {"has_imaginary_modes": false, "highest_frequency_cm-1": 211, "optical_frequencies_at_gamma_cm-1": [19, 23, 42, 51, 54, 56, 102, 113, 119, 129, 133, 141, 144, 151, 155, 175, 175, 188, 192, 195, 198], "highest_longitudinal_frequency_at_gamma_cm-1": 211, "frequencies_at_zone_boundary_cm-1": {"q = (0, 0, 1)": [18, 23, 33, 34, 37, 37, 40, 41, 78, 84, 106, 118, 131, 135, 142, 151, 151, 158, 174, 181, 188, 197, 198, 207], "q = (1/2, 1/2, 0)": [23, 23, 27, 29, 33, 34, 50, 51, 93, 94, 104, 106, 130, 132, 144, 146, 154, 158, 176, 177, 189, 193, 198, 201], "q = (0, 1/2, 1/2)": [25, 27, 32, 37, 42, 48, 51, 54, 83, 86, 104, 106, 132, 133, 136, 145, 152, 157, 181, 183, 184, 193, 202, 202], "q = (1/2, 0, 1/2)": [26, 28, 31, 37, 43, 45, 54, 55, 82, 84, 105, 106, 127, 135, 141, 144, 150, 158, 178, 183, 185, 189, 204, 205]}, "dispersion_cm-1": {"(ζ, 0, 0)": {"ζ = 0": [0, 0, 0, 19, 23, 42, 51, 54, 56, 103, 113, 119, 129, 133, 141, 144, 155, 156, 175, 179, 188, 192, 195, 211], "ζ = 1/4*": [17, 23, 24, 28, 38, 42, 51, 53, 56, 101, 105, 116, 127, 134, 142, 144, 154, 154, 176, 181, 188, 188, 199, 210], "ζ = 1/2*": [25, 29, 32, 32, 42, 49, 52, 56, 76, 92, 97, 112, 127, 135, 141, 144, 150, 158, 178, 183, 185, 189, 203, 206], "ζ = 3/4*": [23, 27, 31, 35, 42, 44, 45, 51, 81, 87, 100, 114, 130, 134, 142, 146, 148, 161, 176, 184, 184, 194, 202, 205], "ζ = 1": [18, 23, 33, 34, 37, 37, 40, 41, 78, 84, 106, 118, 131, 135, 142, 151, 151, 158, 174, 181, 188, 197, 198, 207]}, "(0, ζ, 0)": {"ζ = 0": [0, 0, 0, 19, 23, 42, 51, 54, 56, 102, 113, 119, 129, 135, 141, 144, 151, 155, 175, 183, 188, 195, 198, 202], "ζ = 1/4*": [17, 22, 25, 30, 41, 41, 50, 53, 54, 100, 109, 115, 130, 135, 138, 147, 150, 153, 180, 182, 187, 192, 201, 202], "ζ = 1/2*": [28, 29, 30, 36, 44, 48, 49, 51, 78, 94, 98, 109, 131, 134, 135, 144, 153, 156, 182, 182, 185, 193, 202, 202], "ζ = 3/4*": [24, 28, 34, 37, 38, 42, 42, 47, 85, 86, 104, 109, 132, 134, 139, 144, 156, 157, 178, 181, 184, 198, 200, 204], "ζ = 1": [18, 23, 33, 34, 37, 37, 40, 41, 78, 84, 106, 118, 131, 135, 142, 151, 151, 158, 174, 181, 188, 197, 198, 207]}, "(0, 0, ζ)": {"ζ = 0": [0, 0, 0, 19, 23, 42, 51, 54, 56, 102, 113, 119, 131, 133, 144, 148, 151, 155, 175, 175, 188, 192, 198, 208], "ζ = 1/4*": [7, 10, 20, 22, 24, 41, 49, 52, 55, 102, 114, 116, 131, 133, 143, 149, 151, 156, 174, 176, 188, 193, 198, 208], "ζ = 1/2*": [15, 17, 24, 25, 36, 45, 46, 49, 51, 104, 108, 116, 132, 133, 142, 149, 151, 157, 174, 178, 188, 194, 198, 208], "ζ = 3/4*": [18, 22, 28, 31, 35, 42, 43, 45, 64, 96, 105, 117, 132, 134, 142, 150, 151, 158, 174, 180, 188, 196, 198, 207], "ζ = 1": [18, 23, 33, 34, 37, 37, 40, 41, 78, 84, 106, 118, 131, 135, 142, 151, 151, 158, 174, 181, 188, 197, 198, 207]}}, "density_of_states": {"bin_width_cm-1": 20, "percent_of_modes": [1, 19, 14, 2, 6, 9, 9, 15, 6, 14, 6]}, "mean_frequency_cm-1": 111, "mean_frequency_by_element_cm-1": {"Ag": 74, "In": 118, "Te": 111, "Se": 143}, "debye_temperature_of_the_mean_frequency_K": 214, "widest_gap_cm-1": 11, "branch_groups": [{"branches": 12, "range_cm-1": [0, 119], "kinetic_energy_percent": {"Ag": 39, "In": 27, "Te": 21, "Se": 13}}, {"branches": 6, "range_cm-1": [127, 163], "kinetic_energy_percent": {"Te": 40, "Se": 33, "Ag": 21}}, {"branches": 6, "range_cm-1": [174, 211], "kinetic_energy_percent": {"In": 41, "Se": 41, "Te": 18}}], "zero_point_energy_meV_per_atom": 20.7, "vibrational_free_energy_meV_per_atom": {"50 K": 18, "100 K": 10, "200 K": -21, "298 K": -64, "600 K": -238, "1000 K": -530}, "vibrational_entropy_J_per_K_mol_atoms": {"50 K": 10.5, "100 K": 21.7, "200 K": 36.8, "298 K": 46.3, "600 K": 63.4, "1000 K": 76.1}, "isochoric_heat_capacity_J_per_K_mol_atoms": {"50 K": 12.4, "100 K": 19.5, "200 K": 23.3, "298 K": 24.2, "600 K": 24.8, "1000 K": 24.9}, "isochoric_specific_heat_at_298_K_J_per_g_K": 0.225, "mean_on_site_force_constant_N_per_m": {"Ag": 48, "In": 124, "Te": 115, "Se": 111}, "rms_displacement_along_one_axis_at_298_K_Å": {"Ag": 0.205, "In": 0.14, "Te": 0.145, "Se": 0.147}, "rms_displacement_along_one_axis_at_0_K_Å": {"Ag": 0.057, "In": 0.045, "Te": 0.044, "Se": 0.048}, "rms_displacement_by_axis_at_298_K_Å": {"Ag": {"a": 0.218, "b": 0.198, "c": 0.198}, "In": {"a": 0.14, "b": 0.144, "c": 0.136}, "Te": {"a": 0.135, "b": 0.152, "c": 0.149}, "Se": {"a": 0.143, "b": 0.139, "c": 0.157}}}, "structure": {"cell": {"a": 6.239, "b": 6.37, "c": 12.242}, "sites": [["Ag", "4c", 0, 0.25, 0.1101], ["In", "4c", 0, 0.25, 0.6203], ["Te", "4a", 0.7618, 0, 0.25], ["Se", "4b", 0.25, 0.9871, 0]], "relaxed_in": "r²SCAN+rVV10", "starting_structure": "a calculated one from the Materials Project"}, "ground_state": {"method": "r²SCAN+rVV10", "program": "dft", "energy_above_hull_meV_per_atom": 11, "magnetic_order": "none"}, "notes_on_the_results": {"notes": ["The zone's boundary is listed only where a wave doubles the cell. The softest mode there has 67% of its kinetic energy on Ag, 19% on Se and 13% on Te. Ag moves furthest."]}, "run_times": {"this_property": ["r²SCAN+rVV10 single point (8 atoms, 256 k-points): 40 s on 4 vCPUs (AMD EPYC).", "r²SCAN+rVV10 single point, 58 runs: from 17 s (8 atoms, 256 k-points) to 1.9 min (16 atoms, 128 k-points) on 16 vCPUs, summing to 45 min.", "r²SCAN DFPT permittivity and Born charges with their ground state (8 atoms, 147 k-points, further k-points of its own for the field's response): 73 s on 16 vCPUs (AMD EPYC).", "phonopy, phonon spectrum and thermal properties from given force constants (8 atoms): 2 s on 4 vCPUs (Intel Xeon).", "phonopy, phonon density of states from given force constants (8 atoms): 2 s on 4 vCPUs (Intel Xeon).", "phonopy, phonon dispersion from given force constants (8 atoms): 1 s on 4 vCPUs (Intel Xeon).", "Together these used 12 vCPU-hours."]}}